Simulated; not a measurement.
{"formula": "NaTlPuF6", "space_group": "P-31c", "property": "orbital make-up of the electronic states", "method": {"name": "r²SCAN+U (U = 1 eV on Pu), with Löwdin's projections of the states", "program": "dft", "known_error": "We haven't tested it with a U on an f shell, and without a U another choice of orbitals often changes a share by 10 to 60% of itself, and typically moves a centre by 0.1 eV, or by 0.3 for an early metal's d and 0.7 for a metal's p."}, "notes": ["The DFT code projects the states on free atoms' orbitals, made orthogonal by Löwdin's method, and our own script averages over energy, so counts and shares are approximate.", "A shell's centre is the mean energy of the middle 80% of its filled states, over all its element's atoms, and its marks are the means around their 10% and 90% points. Its count includes its share of the bonds, so a formally empty shell has one too.", "What a shell has below the lowest energy that is counted, as in the 2s bands of N, O and F, is left out, so its count can be short.", "Energies are from the valence-band top, and states are counted down to −12 eV, or −17 for Tl 6s. A shell may have gaps between its marks, so its centre is a mean and needn't be a level. Weight in a distant band can pull a mark far out, and the centre too.", "The U lowers the filled states of the shell that it acts on and raises the empty ones, so these figures depend on its size.", "In reality the 5f states of Pu are much changed by spin–orbit coupling and by correlation, which are left out, so their figures are only a rough guide.", "The shares of the highest filled and the lowest empty state are means over any states that are degenerate with them. Those within 0.3 eV can differ, since a flatter band nearby can outweigh that state.", "The rest of the states lies in shells that aren't named, such as most elements' outer s, or in no orbital, as between the atoms. Most metals' empty p shells aren't projected on, so their neighbours' counts and shares take in part of that weight.", "The d shell of Pu is wide enough to take in part of the neighbours' states, so its weight in the filled states can be too high.", "These states are calculated without spin–orbit coupling, which would split Tl 6p.", "The remaining notes are on the crystal's structure and ground state.", "With spin–orbit coupling a gap in r²SCAN+U is usually too narrow, so it needn't be nearer the real one than the gap without.", "r²SCAN+U can choose the wrong magnetic order, or give one to a crystal that really has none."], "caution": "The crystal's structure or ground state is in some doubt; see the notes after the results.", "structure": {"cell": {"a": 6.068, "c": 11.225}, "sites": [["Na", "2c", "1/3", "2/3", 0.25], ["Tl", "2b", 0, 0, 0], ["Pu", "2d", "2/3", "1/3", 0.25], ["F", "12i", 0.0173, 0.3801, 0.6476]], "relaxed_in": "r²SCAN+U (U = 1 eV on Pu)", "starting_structure": "a calculated one from the Alexandria database"}, "values": {"filled_shells": {"Tl 6s": {"electrons_per_atom": 1.9, "centre_eV": -1.89, "lower_mark_eV": -4.5, "upper_mark_eV": -0.7}, "Tl 6p": {"electrons_per_atom": 0.3, "centre_eV": -3.38, "lower_mark_eV": -4.1, "upper_mark_eV": -2.3}, "Pu 6d": {"electrons_per_atom": 1.2, "centre_eV": -3.77, "lower_mark_eV": -4.3, "upper_mark_eV": -3.0}, "Pu 5f": {"electrons_per_atom": 4.6, "centre_eV": -1.2, "lower_mark_eV": -3.4, "upper_mark_eV": -0.1}, "F 2p": {"electrons_per_atom": 5.5, "centre_eV": -3.07, "lower_mark_eV": -4.1, "upper_mark_eV": -2.2}}, "shares_within_0.3_eV_of_the_valence_band_top_percent": {"Pu 5f": 72, "F 2p": 21, "Tl 6s": 4, "the rest": 2}, "shares_within_0.3_eV_of_the_conduction_band_bottom_percent": {"Pu 5f": 91, "F 2p": 6, "the rest": 2}, "shares_of_the_highest_filled_state_percent": {"Pu 5f": 68, "F 2p": 23, "Tl 6s": 7, "the rest": 2}, "shares_of_the_lowest_empty_state_percent": {"Pu 5f": 92, "F 2p": 6, "the rest": 2}, "other_spins_edge_below_the_valence_band_top_eV": 0.62, "other_spins_edge_above_the_conduction_band_bottom_eV": 0.99, "top_and_bottom_have_opposite_spins": false}, "ground_state": {"method": "r²SCAN+U", "program": "dft", "energy_above_hull_meV_per_atom": 86, "magnetic_order": "ferromagnetic", "kind_of_order_is_decided_in_this_method": false}, "notes_on_the_results": {"notes": ["The remaining notes are on the crystal's structure and ground state.", "The ground state's moments on plutonium are the spins alone, without the orbital moments that spin–orbit coupling brings. The real moments on plutonium, and their order, may be quite different, or they may vanish.", "The magnetic order is undecided, since the lowest states are too close to rank with confidence.", "The gap depends on the order: in r²SCAN+U and on the same k-points, another state, with opposed spins and no net moment, has a gap that is 0.06 eV wider.", "An order of the f orbitals strains the crystal by up to 1.8% and shifts atoms by up to 0.06 Å, which is averaged out in the structure that is given.", "The electrons with a U may settle in several states, and this is the lowest that a search found in this cell. An order of f orbitals can distort a crystal far more here than it really does."]}, "run_times": {"this_property": ["r²SCAN+U single point with density of states (18 atoms, 75 k-points, 605-point k-mesh for the density of states, spin-polarised): 2.2 min on 16 vCPUs (Intel Xeon)."]}}